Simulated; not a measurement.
{"formula": "BaSr2Au4", "space_group": "Immm", "property": "optical response and colour of a metal", "method": {"name": "r²SCAN", "program": "dft", "known_error": "In our tests on 21 metals, its reflectance near 633 nm missed the measured one by 4 percentage points in the median, but by 19 to 28 in copper, TiN and AuAl₂, and in an earlier test by 38 in VN."}, "notes": ["The spectrum is that of independent particles, without local fields or spin–orbit coupling. The free electrons' damping isn't calculated, but taken as 0.1 eV. The transitions between bands are smeared by 0.1 eV, and their lifetimes, which would smooth peaks and dips, are left out.", "A reflectance is a flat surface's at normal incidence, and the colour is that of its mirror reflection in daylight. They and ε are means over polarisations. The film is free-standing and has that mean ε, and the sunlight is AM1.5G. The sphere is far smaller than the wavelength, and a value for a range is a mean over photon energy. The dip is the lowest clear local minimum from 390 to 750 nm, and its place is only rough.", "r²SCAN puts the filled d bands of Au too high, so any transitions from them begin too low, in a true metal by some tenths of an eV.", "The lowest plasmon is taken as the first energy at which ε₁ rises through zero with an ε₂ under 2, or under 5 if that zero is sharp. The strongest peak of energy loss can lie far higher."], "structure": {"cell": {"a": 4.285, "b": 4.648, "c": 20.488}, "sites": [["Ba", "2a", 0, 0, 0], ["Sr", "4j", 0.5, 0, 0.3147], ["Au", "4i", 0, 0, 0.4308], ["Au", "4j", 0.5, 0, 0.1536]], "relaxed_in": "r²SCAN", "starting_structure": "a guess, made by putting other elements into another crystal's structure, and relaxing or resizing it with learned potentials"}, "values": {"unscreened_plasma_energy_of_free_electrons_eV": 3.6, "least_unscreened_plasma_energy_over_polarisations_eV": 3.22, "polarisation_of_plasmon_and_onset": "along b", "lowest_plasmon_eV": 7.43, "interband_onset_eV": null, "reflectance_percent": {"450 nm": 43, "550 nm": 46, "633 nm": 45, "650 nm": 46}, "permittivity_at_633_nm": {"ε1": -2.0, "ε2": 12}, "dip_in_reflectance": {"wavelength_nm": 580, "reflectance_percent": 41}, "interband_ε2": {"0.5 eV": 34, "0.75 eV": 22, "1 eV": 14, "1.25 eV": 16, "1.5 eV": 16, "2 eV": 11, "3 eV": 6.0, "5 eV": 5.1}, "plasmonic_quality_−ε1/ε2_at_633_nm": 0.17, "colour_CIELAB": {"L*": 73, "a*": -6, "b*": 1, "C*": 6}, "sunlight_absorbed_by_an_opaque_piece_percent": 49, "daylight_through_a_10_nm_film_percent": 36, "width_of_hyperbolic_range_eV": 0.0, "absorption_of_a_small_sphere_in_water_um2_per_um3": {"400 to 700 nm": 28, "700 to 1350 nm": 10}, "mean_interband_ε2_from_800_to_2500_nm": 19}, "ground_state": {"method": "r²SCAN", "program": "dft", "energy_above_hull_meV_per_atom": 0, "magnetic_order": "none"}, "notes_on_the_results": {"notes": ["The free electrons' plasma energy is 3.60 eV (3.5 along a, 4.0 along b and 3.2 along c). The plasmon is given for light polarised along b, where the crystal conducts best. That polarisation's ε₁ first rises through zero at 1.24 eV, but with an ε₂ of 17 that is too damped to count as a plasmon. The lowest zero that is sharp, or has little loss, is the plasmon at 7.43 eV. By axis, the lowest plasmons are: none under 8 eV (a zero at 1.92 eV is too damped) along a, 7.43 eV (a zero at 1.24 eV is too damped) along b and 3.45 eV (a zero at 1.03 eV is too damped) along c.", "Up to 8 eV, the mean ε₂ of the transitions between bands has a local peak of 5.5 at 4.2 eV. For light polarised along b, the ε₂ of the transitions between bands is already over 1 at 0.3 eV, the lowest energy that is looked at, so no onset is given. A clear window, in which it stays under 1 just above the plasmon, is looked for only where the plasmon lies under 5 eV.", "At 633 nm, by axis, ε is 0.40 + 5.1i along a, −0.65 + 12i along b and −5.7 + 19i along c. Depending on the polarisation, it reflects 30% along a, 46% along b and 59% along c, a contrast of 29 points.", "Between 0.5 and 5 eV, a small sphere of it in water absorbs with its most prominent peak at 3.19 eV, where its cross-section for each volume is 57 μm² per μm³ and ε is −2.4 + 2.9i for the polarisation that absorbs most. By 5 eV that cross-section has risen further, to 74. The sphere's plasmon needs ε₁ near −3.5 and a small ε₂.", "From 1.92 eV to 5.94 eV, ε₁ is negative for one polarisation and positive for another, and that is the widest of several such stretches. But to count as hyperbolic it has to be larger in size than ε₂ in both, and no such range is 0.05 eV wide. Within that stretch it comes nearest at 4.60 eV, where ε is 3.7 + 5.2i along a, −2.1 + 4.5i along b and −0.27 + 4.8i along c."]}, "run_times": {"this_property": ["r²SCAN single point with independent-particle optics (7 atoms, 320 k-points, 71 empty bands): 27 min on 4 vCPUs (AMD EPYC)."]}}